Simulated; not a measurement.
{"formula": "BaPt2Ge", "space_group": "Pmmn", "property": "electric field gradients and quadrupole couplings", "method": {"name": "r²SCAN", "program": "dft", "known_error": "These runs use's own PAW data, which differ from the ground state's."}, "notes": ["The gradients are for atoms at rest. Vzz is the tensor's principal value of largest size. A coupling is the size of eQVzz/h, for the isotope's tabulated quadrupole moment Q (Stone, IAEA, INDC(NDS)-0833, 2021).", "Spin–orbit coupling is left out, which can move the gradients at and beside Pt. In our tests it moved some heavy elements' by next to nothing, and Bi's in Bi₂Se₃ by over half.", "We haven't compared a gradient at Pt with measurement, so the known error doesn't cover it."], "caution": "Some of these results are doubtful; see the notes after them.", "values": {"sites": {"Ba": {"Vzz_1e21_V_per_m2": -16.1, "asymmetry": 0.15, "isotope": "137Ba", "quadrupole_coupling_size_MHz": 91.6, "highest_NQR_line_MHz": 46.0}, "Pt": {"Vzz_1e21_V_per_m2": 30.5, "asymmetry": 0.15, "Vzz_axis": "at 80° to its shortest bond (to Ge)"}, "Ge": {"Vzz_1e21_V_per_m2": 5.08, "asymmetry": 0.04, "isotope": "73Ge", "quadrupole_coupling_size_MHz": 24.1, "highest_NQR_line_MHz": 4.01}}}, "structure": {"origin_choice": 2, "cell": {"a": 4.393, "b": 7.028, "c": 6.158}, "sites": [["Ba", "2a", 0.25, 0.25, 0.1264], ["Pt", "4e", 0.25, 0.0563, 0.6176], ["Ge", "2b", 0.25, 0.75, 0.391]], "relaxed_in": "r²SCAN", "starting_structure": "a calculated one from the Alexandria database"}, "ground_state": {"method": "r²SCAN", "program": "dft", "energy_above_hull_meV_per_atom": 70, "magnetic_order": "none"}, "notes_on_the_results": {"notes": ["By Löwdin's projections in the DFT code, Pt's d orbitals hold 9.07 electrons, and dxy + dx²−y² − (dxz + dyz)/2 − dz² is −0.15, with z along the axis of Vzz. These counts move charge from anions to cations, so they compare only between sites with like neighbours, and to about 0.03 electron. A positive imbalance makes Vzz more positive, but uneven p orbitals, which aren't counted, often outweigh it.", "The gradient at Pt is what is left of large parts that cancel.", "At Ba and Ge, a coarser mesh of k-points may change the gradient by up to a quarter, or by 0.04 × 10²¹ V/m² where it is small.", "The remaining notes are on the crystal's structure and ground state.", "Another structure of this formula, one from OQMD in space group Pnma, lies 60 meV per atom below the crystal."]}, "run_times": {"this_property": ["r²SCAN single point with electric field gradients (8 atoms, 2,080 k-points): 2.6 min on 4 vCPUs (Intel Xeon).", "r²SCAN single point with electric field gradients on a coarser k-mesh as a check (8 atoms, 1,008 k-points): 92 s on 4 vCPUs (Intel Xeon).", "r²SCAN single point (8 atoms, 480 k-points): 35 s on 4 vCPUs (Intel Xeon).", "Together these used 19 vCPU-minutes."]}}